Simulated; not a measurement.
{"formula": "Y8Te4Se3S", "space_group": "R-3m", "property": "electric field gradients and quadrupole couplings", "method": {"name": "r²SCAN+rVV10", "program": "dft", "known_error": "In our tests on 74 crystals, 83 quadrupole couplings of various elements lay typically 10% from the measured ones, and within 25% four times in five, though small ones can be far off."}, "notes": ["The gradients are for atoms at rest. Vzz is the tensor's principal value of largest size. A coupling is the size of eQVzz/h, for the isotope's tabulated quadrupole moment Q (Stone, IAEA, INDC(NDS)-0833, 2021). A site's number counts its element's sites in the structure's order.", "Spin–orbit coupling is left out, which can move the gradients at and beside Te. In our tests it moved some heavy elements' by next to nothing, and Bi's in Bi₂Se₃ by over half."], "caution": "Some of these results are doubtful; see the notes after them.", "values": {"sites": {"Y1": {"Vzz_1e21_V_per_m2": 0.57, "asymmetry": 0.0}, "Y2": {"Vzz_1e21_V_per_m2": 0.38, "asymmetry": 0.57}, "Te1": {"Vzz_1e21_V_per_m2": 6.01, "asymmetry": 0.0}, "Te2": {"Vzz_1e21_V_per_m2": 5.48, "asymmetry": 0.52}, "Se": {"Vzz_1e21_V_per_m2": -1.76, "asymmetry": 0.43}, "S": {"Vzz_1e21_V_per_m2": -0.36, "asymmetry": 0.0, "Vzz_axis": "along c", "isotope": "33S", "quadrupole_coupling_size_MHz": 0.601, "highest_NQR_line_MHz": 0.301}}}, "structure": {"cell": {"a": 8.31, "c": 20.818}, "sites": [["Y", "6c", 0, 0, 0.2384], ["Y", "18h", 0.1593, 0.8407, 0.5698], ["Te", "3a", 0, 0, 0], ["Te", "9e", 0.5, 0, 0], ["Se", "9d", 0.5, 0, 0.5], ["S", "3b", 0, 0, 0.5]], "relaxed_in": "r²SCAN+rVV10", "starting_structure": "a calculated one from the Alexandria database"}, "ground_state": {"method": "r²SCAN+rVV10", "program": "dft", "energy_above_hull_meV_per_atom": 39, "magnetic_order": "none"}, "notes_on_the_results": {"notes": ["By Löwdin's projections, S's p orbital along the axis of Vzz holds 1.55 electrons, and the two across it 1.53 each on average. These counts move charge from anions to cations, so they compare only between sites with like neighbours, and to about 0.03 electron. In our tests an imbalance of under 0.2 electron followed the gradient poorly.", "At Y1, Y2, Te1, Te2 and Se, a coarser mesh of k-points may change the gradient by up to a quarter, or by 0.04 × 10²¹ V/m² where it is small."]}, "run_times": {"this_property": ["r²SCAN+rVV10 single point with electric field gradients, 2 runs (16 atoms): 12 s (6×6×6 k-mesh) and 20 s (8×8×8 k-mesh) on 16 vCPUs.", "r²SCAN+rVV10 single point (16 atoms, 8×8×8 k-mesh): 25 s on 16 vCPUs (AMD EPYC).", "Together these used 15 vCPU-minutes."]}}